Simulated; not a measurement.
{"formula": "Y2Cu4Ga3Ge", "space_group": "P-4m2", "property": "Bader charges", "method": {"name": "r²SCAN, with Bader's analysis of the density", "program": "our DFT code", "known_error": "In our tests on over 100 crystals, our DFT code's and VASP's mean charges of an element differed by 0.01 e in the median, and by about 0.3 e at most, in perchlorates, where our DFT code's match a calculation with all the electrons."}, "notes": ["Sites are numbered by element in the order of the structure's list, and are given only where an element's atoms differ by 0.05 e or more.", "A Bader charge is not an oxidation state: in a salt it's usually smaller, and in an alloy it also counts how the atoms share the space.", "Our own script averages the atoms' charges, and gives any maximum of the density on a bond between two like atoms of a non-metal or metalloid to those atoms.", "Electrons between the atoms, as in an electride, count as an atom's unless the density has a maximum there."], "structure": {"cell": {"a": 4.099, "c": 9.998}, "sites": [["Y", "2g", 0, 0.5, 0.2462], ["Cu", "1a", 0, 0, 0], ["Cu", "1b", 0.5, 0.5, 0], ["Cu", "2g", 0, 0.5, 0.6338], ["Ga", "1c", 0.5, 0.5, 0.5], ["Ga", "2g", 0, 0.5, 0.8711], ["Ge", "1d", 0, 0, 0.5]], "relaxed_in": "r²SCAN", "starting_structure": "a calculated one from the Alexandria database"}, "values": {"mean_charges_e": {"Y": 1.73, "Cu": -0.54, "Ga": -0.28, "Ge": -0.46}, "charges_of_unlike_sites_e": {"Cu1": -0.48, "Cu2": -0.47, "Cu3": -0.61, "Ga1": -0.07, "Ga2": -0.38}, "mean_basin_volumes_Å3": {"Y": 15.9, "Cu": 16.1, "Ga": 17.5, "Ge": 19.3}}, "ground_state": {"method": "r²SCAN", "program": "our DFT code", "energy_above_hull_meV_per_atom": 52, "magnetic_order": "none"}, "run_times": {"this_property": ["Our DFT code, r²SCAN single point with Bader charges (10 atoms, 576 k-points): 48 s on 4 vCPUs (AMD EPYC)."]}}